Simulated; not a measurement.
{"formula": "Tl2InAt3", "space_group": "Immm", "property": "electric field gradients and quadrupole couplings", "method": {"name": "r²SCAN+rVV10", "program": "dft", "known_error": "In our tests on 74 crystals, 83 quadrupole couplings of various elements lay typically 10% from the measured ones, and within 25% four times in five, though small ones can be far off."}, "notes": ["The gradients are for atoms at rest. Vzz is the tensor's principal value of largest size. A coupling is the size of eQVzz/h, for the isotope's tabulated quadrupole moment Q (Stone, IAEA, INDC(NDS)-0833, 2021). A site's number counts its element's sites in the structure's order.", "Spin–orbit coupling is left out, which can move the gradients at and beside Tl, In and At. In our tests it moved some heavy elements' by next to nothing, and Bi's in Bi₂Se₃ by over half.", "We haven't compared a gradient at Tl, At1 and At2 with measurement, so the known error doesn't cover it.", "The remaining notes are on the crystal's structure and ground state.", "Nearly all the compounds of At from which the hull is built are copies of like elements' compounds, so a missing competing phase is likelier than usual.", "Spin–orbit coupling, left out unless a result names it, is strong in At. In our r²SCAN tests it raised four astatides' formation energies by 0.2 eV per At atom, lowered KAtF₄'s by as much, and narrowed the astatides' gaps by up to 0.9 eV.", "The ground state's two gaps alone don't show whether spin–orbit coupling has inverted the bands.", "The gap in r²SCAN+rVV10 is typically 20 to 30% too narrow, by our tests.", "With spin–orbit coupling a gap in r²SCAN+rVV10 is usually too narrow, unless the bands are inverted, so it needn't be nearer the real one than the gap without."], "structure": {"cell": {"a": 4.974, "b": 7.031, "c": 14.908}, "sites": [["Tl", "4i", 0, 0, 0.3323], ["In", "2a", 0, 0, 0], ["At", "2d", 0.5, 0, 0.5], ["At", "4j", 0.5, 0, 0.1646]], "relaxed_in": "r²SCAN+rVV10", "starting_structure": "a guess, made by putting other elements into another crystal's structure, with its cell estimated from like compounds, by learned potentials and a fit to DFT's volumes"}, "values": {"sites": {"Tl": {"Vzz_1e21_V_per_m2": 0.2, "asymmetry": 0.76}, "In": {"Vzz_1e21_V_per_m2": -0.21, "asymmetry": 0.78, "Vzz_axis": "along b (towards a neighbouring At)", "isotope": "115In", "quadrupole_coupling_size_MHz": 3.9, "highest_NQR_line_MHz": 0.618}, "At1": {"Vzz_1e21_V_per_m2": 5.35, "asymmetry": 0.19}, "At2": {"Vzz_1e21_V_per_m2": -2.69, "asymmetry": 0.27}}}, "ground_state": {"method": "r²SCAN+rVV10", "program": "dft", "energy_above_hull_meV_per_atom": 29, "magnetic_order": "none"}, "notes_on_the_results": {"notes": ["By Löwdin's projections, In's p orbital along the axis of Vzz holds 0.36 electrons, and the two across it 0.35 each on average. These counts move charge from anions to cations, so they compare only between sites with like neighbours, and to about 0.03 electron. In our tests an imbalance of under 0.2 electron followed the gradient poorly."]}, "run_times": {"this_property": ["r²SCAN+rVV10 single point with electric field gradients (6 atoms, 144 k-points): 32 s on 4 vCPUs (Intel Xeon).", "r²SCAN+rVV10 single point (6 atoms, 144 k-points): 39 s on 4 vCPUs (Intel Xeon).", "Together these used 4.7 vCPU-minutes."]}}